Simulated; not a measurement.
{"formula": "Nb2CrMn", "space_group": "P4/mmm", "property": "Bader charges", "method": {"name": "r²SCAN, with Bader's analysis of the density", "program": "our DFT code", "known_error": "In our tests on over 100 crystals, our DFT code's and VASP's mean charges of an element differed by 0.01 e in the median, and by about 0.3 e at most, in perchlorates, where our DFT code's match a calculation with all the electrons."}, "notes": ["A Bader charge is not an oxidation state: in a salt it's usually smaller, and in an alloy it also counts how the atoms share the space.", "Our own script averages the atoms' charges, and gives any maximum of the density on a bond between two like atoms of a non-metal or metalloid to those atoms.", "Electrons between the atoms, as in an electride, count as an atom's unless the density has a maximum there.", "The remaining notes are on the crystal's structure and ground state.", "r²SCAN puts the magnetic metals Cr, Fe and Co too low in energy beside many of their compounds, so one that has been made can seem unstable, most of all where that element is among its competing phases.", "r²SCAN can give a metal moments that are too large, or that the real one lacks, and can choose the wrong order."], "structure": {"cell": {"a": 3.074, "c": 6.163}, "sites": [["Nb", "2g", 0, 0, 0.2525], ["Cr", "1c", 0.5, 0.5, 0], ["Mn", "1d", 0.5, 0.5, 0.5]], "relaxed_in": "r²SCAN", "starting_structure": "a calculated one from the Alexandria database"}, "values": {"mean_charges_e": {"Nb": 0.53, "Cr": -0.34, "Mn": -0.73}, "mean_basin_volumes_Å3": {"Nb": 15.0, "Cr": 13.7, "Mn": 14.5}}, "ground_state": {"method": "r²SCAN", "program": "our DFT code", "energy_above_hull_meV_per_atom": 102, "magnetic_order": "ferromagnetic"}, "run_times": {"this_property": ["Our DFT code, r²SCAN single point with Bader charges (4 atoms, 3,872 k-points, spin-polarised): 72 s on 4 vCPUs (AMD EPYC)."]}}